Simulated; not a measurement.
{"formula": "Pb2NdAl3O8", "space_group": "Pn-3m", "property": "band gap under pressure", "method": {"name": "r²SCAN, from cells of slightly less and more volume with the shape and atoms relaxed, at 0 K", "program": "our DFT code", "known_error": "In our tests of r²SCAN on nine mostly stiff crystals without moments, the gap's dE/d ln V was on average 1.0 eV from the measured one and its dE/dP 7 meV per GPa, though a soft crystal's error per GPa can be many times that; none of those tests used our PAW files with 4f in the core."}, "notes": ["The slopes leave out spin–orbit coupling, which can change them.", "The remaining notes are on the crystal's structure and ground state.", "Nd is calculated as trivalent, with its 4f electrons held in the core, so their moment and levels are left out. Its PAW file is pslibrary's, regenerated with an added f projector that was set by agreement with VASP.", "The gap in r²SCAN is usually too narrow, but the 4f levels that are left out, above all Pr's and Tb's, can really lie inside a wide gap, and make the real one narrower still.", "With spin–orbit coupling a gap in r²SCAN is usually too narrow, so it needn't be nearer the real one than the gap without."], "caution": "Some of these results are doubtful; see the notes after them.", "structure": {"origin_choice": 2, "cell": {"a": 9.546}, "sites": [["Pb", "8e", 0.3827, 0.3827, 0.3827], ["Nd", "4b", 0, 0, 0], ["Al", "12f", 0.5, 0.25, 0.75], ["O", "8e", 0.1418, 0.1418, 0.1418], ["O", "24k", 0.0938, 0.0938, 0.7635]], "relaxed_in": "r²SCAN", "starting_structure": "a measured one from the Crystallography Open Database"}, "values": {"gap_slope_with_pressure_meV_per_GPa": null, "gap_slope_with_log_volume_eV": null, "least_direct_gap_slope_with_log_volume_eV": null, "hydrostatic_bulk_modulus_GPa": 107}, "ground_state": {"method": "r²SCAN", "program": "Our DFT code, and our DFT code for spin–orbit coupling", "energy_above_hull_meV_per_atom": 16, "band_gap_eV": 3.36, "band_gap_with_spin_orbit_eV": 2.83, "magnetic_order_without_4f_moments": "none"}, "notes_on_the_results": {"notes": ["With 2% less and more volume (steps of 0.02 in ln V), and the shape and atoms relaxed, the pressure changes by +2.22 and −2.06 GPa, which is a bulk modulus of 107 GPa.", "The r²SCAN gap changes by −26 meV when squeezed and by +17 meV when stretched. Those make no single slope. The squeezed side alone gives a dE/d ln V of 1.32 eV and the stretched side 0.83, and neither counts as a result.", "The least direct gap changes by +22 meV when squeezed and by −50 meV when stretched. Those make no single slope. The squeezed side alone gives a dE/d ln V of −1.09 eV and the stretched side −2.51, and neither counts as a result.", "The remaining notes are on the crystal's structure and ground state.", "The earlier builds can't add it with PAW files that hold 4f electrons in the core. The two runs' gaps are 2.84 eV with the coupling and 3.37 eV without it, and the gap that is given adds that change to the ground state's own."]}, "run_times": {"this_property": ["Our DFT code, r²SCAN relaxation in a fixed cell, 3 runs (56 atoms, 54 k-points, 4 steps): 27 to 38 s each on 16 vCPUs (AMD EPYC), summing to 96 s.", "Our DFT code, r²SCAN single point with band energies, 3 runs (56 atoms, 3×3×3 k-mesh, bands at 21 k-points): 15 to 19 s each on 16 vCPUs (AMD EPYC), summing to 53 s.", "Together these used 40 vCPU-minutes."]}}